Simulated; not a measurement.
{"formula": "Ba2BiInSe5", "space_group": "Cmc2_1", "property": "the band gap in LAK, TASK, mTASK or HLE17, semilocal stand-ins for a hybrid", "method": {"name": "a meta-GGA made for gaps, starting from the crystal as relaxed in r²SCAN+rVV10", "program": "VASP 6.6.1", "settings": {"functional": "mTASK"}, "run_in": "mTASK", "in_general": "Each meta-GGA is self-consistent on the ground state's structure and magnetic order, without spin–orbit coupling. In our tests against measured gaps, mean errors for s–p semiconductors and wide-gap insulators were: TASK +0.1 and −0.5 eV, mTASK +0.4 and +0.5, LAK −0.2 and −2.4, HLE17 −0.3 and −1.7, and r²SCAN −0.6 and −2.5. All were low for oxides with empty d shells, and TASK averaged −0.7 in oxides and fluorides. VASP gives the levels, and our own scripts find the band edges. Any check in GPAW calls Libxc through a wrapper of our own for LAK and HLE17, and makes some of its PAW files afresh.", "caveats": ["With Tl, Pb or Bi, mTASK's gaps lay 1.0 eV over the measured ones on average in our six tests, partly for want of spin–orbit coupling."]}, "notes": ["With Tl, Pb or Bi, mTASK's gaps lay 1.0 eV over the measured ones on average in our six tests, partly for want of spin–orbit coupling."], "values": {"band_gap_in_mTASK_in_eV": 2.27, "excess_of_the_least_direct_gap_over_the_band_gap_in_mTASK_in_eV": 0.29}, "structure": {"cell": {"a": 4.325, "b": 19.093, "c": 13.23}, "sites": [["Ba", "4a", 0, 0.1134, 0], ["Ba", "4a", 0, 0.129, 0.3735], ["Bi", "4a", 0, 0.2163, 0.6632], ["In", "4a", 0, 0.442, 0.2438], ["Se", "4a", 0, 0.045, 0.6322], ["Se", "4a", 0, 0.2847, 0.0177], ["Se", "4a", 0, 0.3125, 0.32], ["Se", "4a", 0, 0.3585, 0.6843], ["Se", "4a", 0, 0.4957, 0.914]], "relaxed_in": "r²SCAN+rVV10", "starting_structure": "a measured one from the Crystallography Open Database"}, "notes_on_the_results": {"notes": ["Band gap in mTASK, by VASP, on the structure that r²SCAN+rVV10 gave: 2.27 eV, indirect, from a point near k = (0.26, 0.97, 0) to Γ. The least direct gap is 2.56 eV, at Γ. Here k is in the reciprocal axes of the conventional cell.", "Band gap in r²SCAN+rVV10 itself, by our DFT code in the ground state: 1.41 eV, indirect, from a point near k = (0.26, 1, 0) to Γ."]}, "run_times": {"this_calculation": ["VASP, mTASK ground state and band-edge search (18 atoms, 20 k-points): 15 min on 16 vCPUs (AMD EPYC)."]}}